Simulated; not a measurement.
{"formula": "BaCu8P4", "space_group": "I4/m", "property": "Bader charges", "method": {"name": "r²SCAN, with Bader's analysis of the density", "program": "our DFT code", "known_error": "In our tests on over 100 crystals, our DFT code's and VASP's mean charges of an element differed by 0.01 e in the median, and by about 0.3 e at most, in perchlorates, where our DFT code's match a calculation with all the electrons."}, "notes": ["Sites are numbered by element in the order of the structure's list, and are given only where an element's atoms differ by 0.05 e or more.", "A Bader charge is not an oxidation state: in a salt it's usually smaller, and in an alloy it also counts how the atoms share the space.", "Our own script averages the atoms' charges, and gives any maximum of the density on a bond between two like atoms of a non-metal or metalloid to those atoms.", "Electrons between the atoms, as in an electride, count as an atom's unless the density has a maximum there."], "structure": {"cell": {"a": 10.145, "c": 3.835}, "sites": [["Ba", "2a", 0, 0, 0], ["Cu", "8h", 0.0128, 0.3664, 0], ["Cu", "8h", 0.2286, 0.6604, 0], ["P", "8h", 0.233, 0.4235, 0]], "relaxed_in": "r²SCAN", "starting_structure": "a measured one from the Crystallography Open Database"}, "values": {"mean_charges_e": {"Ba": 1.39, "Cu": 0.23, "P": -0.81}, "charges_of_unlike_sites_e": {"Cu1": 0.2, "Cu2": 0.27}, "mean_basin_volumes_Å3": {"Ba": 25.8, "Cu": 12.0, "P": 18.9}}, "ground_state": {"method": "r²SCAN", "program": "our DFT code", "energy_above_hull_meV_per_atom": 0, "magnetic_order": "none"}, "run_times": {"this_property": ["Our DFT code, r²SCAN single point with Bader charges (13 atoms, 648 k-points): 17 s on 16 vCPUs (AMD EPYC)."]}}